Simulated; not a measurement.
{"formula": "TaMnSi", "space_group": "P-62m", "property": "surface energy and work function", "of": {"face": "(1 1 -2 1)", "terminations": ["2 Si, with 2 Ta at 0.22 Å beneath it as cut", "MnSi, with Ta at 0.42 Å beneath it as cut"]}, "method": {"name": "r²SCAN on a slab", "program": "dft", "known_error": "In our r²SCAN tests on four faces of Fe and Ni, work functions were 0.25 to 1.0 eV too low, and Fe's mean surface energy matched measurement; other magnets' are untested."}, "notes": ["The slab was started in the crystal's magnetic order, and no other was tried at the face.", "The surface stress is rough: in our test on one face of a metal, it went from 0.8 to 1.9 N/m with the mesh and the thickness.", "The moments are sizes, for each element's outermost atoms, however deep those lie. Each is within a sphere whose radius is about 0.4 of its atom's shortest bond, so a change in that bond at the face changes the value by that alone.", "The slab's two sides differ, so its energy and stress are their means, and any pair of numbers is in the order of the terminations.", "The slab is bare and stoichiometric. A learned potential (PET-OMat) chose its cut and starting positions, from which r²SCAN relaxed it, with its middle held. A reconstruction may have been missed, and no other thickness was tried.", "The values leave out spin–orbit coupling.", "The remaining notes are on the crystal's structure and ground state.", "A real form can lie above another if it is made at high pressure or temperature. DFT can also misrank two forms, as r²SCAN puts rutile above anatase, and hcp Co above bcc.", "A non-collinear magnetic order, of which none was calculated, may be lower.", "r²SCAN can give a metal moments that are too large, or that the real one lacks, and can choose the wrong order."], "caution": "The crystal's structure or ground state is in some doubt; see the notes after the results.", "structure": {"cell": {"a": 6.442, "c": 3.516}, "sites": [["Ta", "3f", 0.4114, 0, 0], ["Mn", "3g", 0.7502, 0, 0.5], ["Si", "1a", 0, 0, 0], ["Si", "2d", "1/3", "2/3", 0.5]], "relaxed_in": "r²SCAN", "starting_structure": "a calculated one from the Materials Project", "slab": {"atoms": 90, "thickness_A": 11.9, "surface_cell": {"a": 9.54, "b": 11.16, "gamma": 90.0}}}, "values": {"mean_surface_energy_J_per_m2": 2.31, "work_function_eV": [4.6, 4.42], "mean_tensile_surface_stress_averaged_over_directions_N_per_m": 1.7, "outer_atoms_move_out_from_slab_middle_A": [{"Si": 0.09}, {"Si": 0.17, "Mn": 0.04}], "moment_within_spheres_of_topmost_atoms_μB": [{"Mn": 3.26}, {"Mn": 3.43}], "their_moment_within_spheres_in_the_crystal_μB": [{"Mn": 2.56}, {"Mn": 2.55}]}, "ground_state": {"method": "r²SCAN", "program": "dft", "energy_above_hull_meV_per_atom": 24, "magnetic_order": "antiferromagnetic"}, "notes_on_the_results": {"notes": ["The cut breaks 16.9 Ta–Mn (2.79 to 2.92 Å), 13.2 Ta–Si (2.62 to 2.65 Å), 9.4 Mn–Si (2.38 to 2.46 Å), 7.5 Ta–Ta (3.35 to 3.37 Å) and 3.8 Mn–Mn (2.78 Å) bonds per nm², for the two new faces together.", "The remaining notes are on the crystal's structure and ground state.", "The crystal lies 24 meV per atom above another structure of this formula, one built by analogy with a form of TaFeSi, in space group Pnma.", "In its magnetic order, a distortion shifts atoms by up to 0.02 Å, which is averaged out in the structure that is given."]}, "run_times": {"this_property": ["The learned potential PET-OMat, first guess at the structure, which DFT may not use (18 atoms): 8 s on 4 vCPUs (AMD EPYC).", "The learned potential PET-OMat, screening and relaxations of candidate slabs, 4 runs: from 44 s (at most 96 atoms, 1 face) to 3.5 min (at most 96 atoms, 8 faces) on 16 vCPUs (AMD EPYC), summing to 6.3 min.", "r²SCAN relaxation in a fixed cell, 3 runs (spin-polarised, cell with vacuum): from 41 s (18 atoms, 66 k-points, 5 steps) to 8.2 min (90 atoms, 16 k-points, 7 steps) on 16 vCPUs (AMD EPYC), summing to 12 min.", "r²SCAN single point, 6 runs (spin-polarised): from 43 s (18 atoms, 855 k-points) to 3.8 min (90 atoms, 30 k-points, cell with vacuum) on 16 vCPUs (AMD EPYC), summing to 11 min.", "Together these used 7.8 vCPU-hours.", "These runs were for 3 cuts of its faces together."]}}